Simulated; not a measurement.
{"formula": "Hg5S4Cl2", "space_group": "Cm", "property": "electric field gradients and quadrupole couplings", "method": {"name": "r²SCAN+rVV10", "program": "dft", "known_error": "These runs use's own PAW data, which differ from the ground state's."}, "notes": ["The gradients are for atoms at rest. Vzz is the tensor's principal value of largest size. A coupling is the size of eQVzz/h, for the isotope's tabulated quadrupole moment Q (Stone, IAEA, INDC(NDS)-0833, 2021). A site's number counts its element's sites in the structure's order.", "Spin–orbit coupling is left out, which can move the gradients at and beside Hg. In our tests it moved some heavy elements' by next to nothing, and Bi's in Bi₂Se₃ by over half."], "caution": "Some of these results are doubtful; see the notes after them.", "structure": {"cell": {"a": 14.464, "b": 4.215, "c": 9.763, "beta": 102.09}, "sites": [["Hg", "2a", 0, 0, 0], ["Hg", "2a", 0.0156, 0, 0.6228], ["Hg", "2a", 0.2908, 0, 0.6926], ["Hg", "2a", 0.4146, 0, 0.3041], ["Hg", "2a", 0.6832, 0, 0.3284], ["S", "2a", 0.2668, 0, 0.4282], ["S", "2a", 0.5419, 0, 0.1319], ["S", "2a", 0.5537, 0, 0.5096], ["S", "2a", 0.8917, 0, 0.7671], ["Cl", "2a", 0.1698, 0, 0.8457], ["Cl", "2a", 0.8329, 0, 0.1525]], "relaxed_in": "r²SCAN+rVV10", "starting_structure": "a calculated one from the Alexandria database"}, "values": {"sites": {"Hg1": {"Vzz_1e21_V_per_m2": 46.0, "asymmetry": 0.04, "Vzz_axis": "at 85° to its shortest bond (to S)", "isotope": "201Hg", "quadrupole_coupling_size_MHz": 430, "highest_NQR_line_MHz": 215}, "Hg2": {"Vzz_1e21_V_per_m2": 36.6, "asymmetry": 0.0, "Vzz_axis": "towards a neighbouring Cl", "isotope": "201Hg", "quadrupole_coupling_size_MHz": 343, "highest_NQR_line_MHz": 171}, "Hg3": {"Vzz_1e21_V_per_m2": -10.3, "asymmetry": 0.75, "Vzz_axis": "at 15° to its shortest bond (to S)", "isotope": "201Hg", "quadrupole_coupling_size_MHz": 96.6, "highest_NQR_line_MHz": 52.6}, "Hg4": {"Vzz_1e21_V_per_m2": 24.0, "asymmetry": 0.33, "Vzz_axis": "along b", "isotope": "201Hg", "quadrupole_coupling_size_MHz": 225, "highest_NQR_line_MHz": 114}, "Hg5": {"Vzz_1e21_V_per_m2": 29.8, "asymmetry": 0.16, "Vzz_axis": "at 89° to its shortest bond (to S)", "isotope": "201Hg", "quadrupole_coupling_size_MHz": 279, "highest_NQR_line_MHz": 140}, "S1": {"Vzz_1e21_V_per_m2": -4.05, "asymmetry": 0.41, "isotope": "33S", "quadrupole_coupling_size_MHz": 6.79, "highest_NQR_line_MHz": 3.49}, "S2": {"Vzz_1e21_V_per_m2": -8.05, "asymmetry": 0.05, "isotope": "33S", "quadrupole_coupling_size_MHz": 13.5, "highest_NQR_line_MHz": 6.76}, "S3": {"Vzz_1e21_V_per_m2": 4.2, "asymmetry": 0.96, "isotope": "33S", "quadrupole_coupling_size_MHz": 7.04, "highest_NQR_line_MHz": 4.03}, "S4": {"Vzz_1e21_V_per_m2": 3.43, "asymmetry": 0.41, "isotope": "33S", "quadrupole_coupling_size_MHz": 5.75, "highest_NQR_line_MHz": 2.95}, "Cl1": {"Vzz_1e21_V_per_m2": 14.3, "asymmetry": 0.78, "isotope": "35Cl", "quadrupole_coupling_size_MHz": 28.2, "highest_NQR_line_MHz": 15.5}, "Cl2": {"Vzz_1e21_V_per_m2": 4.61, "asymmetry": 0.85, "isotope": "35Cl", "quadrupole_coupling_size_MHz": 9.11, "highest_NQR_line_MHz": 5.07}}}, "ground_state": {"method": "r²SCAN+rVV10", "program": "dft", "energy_above_hull_meV_per_atom": 104, "magnetic_order": "none"}, "notes_on_the_results": {"notes": ["We haven't compared a gradient at Hg1, Hg2, Hg3, Hg4 and Hg5 with measurement, so the known error doesn't cover it.", "Where the asymmetry is near 1, Vzz's sign and axis say little.", "The remaining notes are on the crystal's structure and ground state.", "The crystal's relaxation moved far from the starting structure.", "In r²SCAN+rVV10, a gap as narrow as this crystal's is often half the real one, or less."]}, "run_times": {"this_property": ["r²SCAN+rVV10 single point with electric field gradients (11 atoms, 144 k-points): 67 s on 4 vCPUs (Intel Xeon)."]}}